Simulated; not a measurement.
{"formula": "CaAg6Ge2", "space_group": "P4/mmm", "property": "orbital make-up of the electronic states", "method": {"name": "r²SCAN, with Löwdin's projections of the states", "program": "our DFT code", "known_error": "In our tests on 61 crystals, our DFT code and VASP agreed within 0.05 eV on a centre and 1 point on a share nine times in ten, but another choice of orbitals often changes a share by 10 to 60% of itself, and typically moves a centre by 0.1 eV, or by 0.3 for an early metal's d and 0.7 for a metal's p."}, "notes": ["Our DFT code projects the states on free atoms' orbitals, made orthogonal by Löwdin's method, and our own script averages over energy, so counts and shares are approximate.", "A shell's centre is the mean energy of the middle 80% of its filled states, over all its element's atoms, and its marks are the means around their 10% and 90% points. Its count includes its share of the bonds, so a formally empty shell has one too.", "Energies are from the Fermi level, and states are counted down to −12 eV, or −17 for Ge 4s and Ge 4p. A shell may have gaps between its marks, so its centre is a mean and needn't be a level. Weight in a distant band can pull a mark far out, and the centre too.", "Densities of states are of both spins, and are converged to about 5%, except beside narrow peaks and in dips. Those at the Fermi level are averaged over about 0.1 eV, so beside a steep edge they take in its tail.", "The empty d shell of Ca is projected on for the shares, and not for the counts.", "The d shell of Ca is wide enough to take in part of the neighbours' states, so its weight at the Fermi level can be too high."], "caution": "Some of these results are doubtful; see the notes after them.", "structure": {"cell": {"a": 4.302, "c": 9.277}, "sites": [["Ca", "1a", 0, 0, 0], ["Ag", "1b", 0, 0, 0.5], ["Ag", "1d", 0.5, 0.5, 0.5], ["Ag", "4i", 0, 0.5, 0.2924], ["Ge", "2h", 0.5, 0.5, 0.1297]], "relaxed_in": "r²SCAN", "starting_structure": "a calculated one from the Alexandria database"}, "values": {"filled_shells": {"Ag 4d": {"electrons_per_atom": 9.8, "centre_eV": -4.91, "lower_mark_eV": -6.1, "upper_mark_eV": -3.6}, "Ge 4s": {"electrons_per_atom": 1.6, "centre_eV": -8.82, "lower_mark_eV": -10.8, "upper_mark_eV": -2.6}, "Ge 4p": {"electrons_per_atom": 3.5, "centre_eV": -2.98, "lower_mark_eV": -6.7, "upper_mark_eV": -0.6}}, "states_at_the_fermi_level_per_eV_per_atom": 0.31, "mean_states_per_eV_per_atom_in_ranges_from_the_fermi_level": {"−1.5 to 0 eV": 0.35, "−0.3 to 0 eV": 0.29, "0 to 0.3 eV": 0.29, "0 to 1.5 eV": 0.27}, "shares_at_the_fermi_level_percent": {"Ge 4p": 28, "Ag 4d": 11, "Ca 3d": 9, "Ge 4s": 6, "the rest": 45}, "states_at_the_fermi_level_per_eV_per_atom_of_its_element": {"Ca 3d": 0.27, "Ag 4d": 0.053, "Ge 4s": 0.084, "Ge 4p": 0.4}}, "ground_state": {"method": "r²SCAN", "program": "our DFT code", "energy_above_hull_meV_per_atom": 34, "magnetic_order": "none"}, "notes_on_the_results": {"notes": ["Within 1.5 eV of the Fermi level the density of states, per eV and atom and averaged over about 0.1 eV, is highest (0.44) at −0.65 eV. Within 1.5 eV of the Fermi level it is lowest (0.25) at +0.35 eV.", "The rest of the states lies in shells that aren't named, such as most elements' outer s, or in no orbital, as between the atoms. At the Fermi level it is so large that the named shells are a poor description. Most metals' empty p shells aren't projected on, so their neighbours' counts and shares take in part of that weight."]}, "run_times": {"this_property": ["Our DFT code, r²SCAN single point with density of states, 2 runs (9 atoms, 256 k-points, 1,575-point k-mesh for the density of states): 13 to 14 s each on 16 vCPUs (AMD EPYC).", "Of these, the runs added for the analysis of the shells (methods run: r²SCAN) used 3.7 vCPU-minutes.", "Of these, the runs added for the analysis of the Fermi level (methods run: r²SCAN) used 3.5 vCPU-minutes.", "A calculation may also rest on runs that weren't added for it."]}}